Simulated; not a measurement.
{"formula": "CaBi2O4", "space_group": "C2/m", "property": "effective masses", "method": {"name": "r²SCAN+rVV10 without spin–orbit coupling or phonons, as the bare bands' conductivity masses, averaged over each edge's carriers at 300 K", "program": "The DFT code and BoltzTraP2 26.3.1", "known_error": "In our tests against HSE06 with spin–orbit coupling, r²SCAN's mean masses were 8% off for the electrons of 12 semiconductors and 13% off for the holes of nine, which were mostly too light."}, "notes": ["A carrier's mass is the harmonic mean over directions.", "The distance to the next band is the least at one k-point, among the states within 0.1 eV of the edge.", "Spin–orbit coupling on its heavy atoms can change the masses markedly.", "Coordinates of k are in the reciprocal axes of the conventional cell.", "The remaining notes are on the crystal's structure and ground state.", "Without spin–orbit coupling, a wide gap in r²SCAN+rVV10 of an oxide of Bi is typically within about 10% of the measured edge of absorption."], "values": {"electron_mass_mₑ": 0.51, "electron_masses_by_direction_mₑ": {"at 15° from the normal to the bc plane": 0.35, "along b": 0.48, "at 15° from c": 1.1}, "electron_density_of_states_mass_mₑ": 0.56, "effective_density_of_conduction_states_at_300_K_per_cm3": 1.1e+19, "conduction_bottom_at": "zone-boundary point k = (1, 0, 0)", "distance_to_the_next_conduction_band_eV": 2.23, "hole_mass_mₑ": 2.8, "hole_masses_by_direction_mₑ": {"at 24° from the normal to the ab plane": 1.5, "along b": 4.3, "at 24° from a": 6.4}, "hole_density_of_states_mass_mₑ": 5.3, "effective_density_of_valence_states_at_300_K_per_cm3": 3.1e+20, "valence_top_at": "near k = (0.31, 0, −0.18)", "distance_to_the_next_valence_band_eV": 0.19}, "structure": {"cell": {"a": 11.121, "b": 3.51, "c": 6.598, "beta": 113.29}, "sites": [["Ca", "2a", 0, 0, 0], ["Bi", "4i", 0.2093, 0, 0.726], ["O", "4i", 0.1849, 0, 0.3251], ["O", "4i", 0.3677, 0, 0.0448]], "relaxed_in": "r²SCAN+rVV10", "starting_structure": "a calculated one from the Materials Project"}, "ground_state": {"method": "r²SCAN+rVV10", "program": "dft", "energy_above_hull_meV_per_atom": 24, "magnetic_order": "none"}, "notes_on_the_results": {"notes": ["The remaining notes are on the crystal's structure and ground state.", "The crystal's relaxation began in space group C2/m with 14 atoms in the primitive cell, and ended within 0.03 Å of a smaller cell in that group.", "The crystal lies 24 meV per atom above another structure of this formula, one from the Materials Project in space group C2/c."]}, "run_times": {"this_property": ["r²SCAN+rVV10 single point with band energies, 2 runs (7 atoms, 80 k-points): 6 s (bands at 1 k-point) and 11 s (bands at 124 k-points) on 4 vCPUs (AMD EPYC).", "r²SCAN+rVV10 single point with band energies, 4 runs (7 atoms, 80 k-points): from 6 s (bands at 320 k-points) to 9 s (bands at 260 k-points) on 16 vCPUs (AMD EPYC), summing to 32 s.", "BoltzTraP2, band interpolation and Boltzmann transport (7 atoms, 3 bands, 647 irreducible k-points): 9 s on 4 vCPUs (AMD EPYC).", "Together these used 10 vCPU-minutes."]}}